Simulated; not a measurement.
{"formula": "UO2", "space_group": "Fm-3m", "property": "relaxed structure and ground state", "method": {"name": "r²SCAN+rVV10", "program": "dft", "spin_orbit_shift_from": {"band gap": "r²SCAN+rVV10+SOC", "formation energy": "r²SCAN+rVV10+SOC"}, "in_general": "The crystal is relaxed with density functional theory in a plane-wave PAW code, using r²SCAN+rVV10, with spin. That is r²SCAN, a meta-GGA functional, with the nonlocal rVV10 term for dispersion forces. DFT starts from a learned potential's guess (PET-MAD or PET-OMat) where that lies near the starting structure, and from the starting structure too where the guess goes far. A few collinear magnetic orders are tried wherever a moment survives, and the relaxation keeps the starting symmetry unless such an order lowers it. All this is at 0 K, for perfectly ordered crystals, without zero-point energy, spin–orbit coupling or a Hubbard U.", "caveats": ["The moments on uranium are the spins alone, without the orbital moment, which opposes the spin and is usually as large or larger. The real moments on uranium, and their order, may be quite different, or they may vanish."]}, "notes": ["A partly filled 5f shell has several states in r²SCAN, and a calculation can end in one that is up to 0.1 eV per atom above the lowest, with another gap and another ranking of the magnetic orders.", "The moments on uranium are the spins alone, without the orbital moment, which opposes the spin and is usually as large or larger. The real moments on uranium, and their order, may be quite different, or they may vanish.", "Uranium has no stable isotope, so this crystal is radioactive."], "caution": "Some of these results are doubtful; see the notes after them.", "structure": {"cell": {"a": 5.451}, "sites": [["U", "4a", 0, 0, 0], ["O", "8c", 0.25, 0.25, 0.25]], "relaxed_in": "r²SCAN+rVV10", "starting_structure": "a measured one from the Crystallography Open Database", "before_relaxation": {"space_group": "Fm-3m", "cell": {"a": 5.468}, "sites": [["U", "4a", 0, 0, 0], ["O", "8c", 0.25, 0.25, 0.25]]}}, "values": {"volume_Å3_per_atom": 13.5, "density_g_per_cm3": 11.07, "formation_energy_eV_per_atom": -3.692, "cohesive_energy_eV_per_atom": 7.59, "band_gap_eV": 0.39, "least_direct_gap_eV": 0.44, "formation_energy_with_spin_orbit_eV_per_atom": -3.7, "band_gap_with_spin_orbit_eV": 0.28, "magnetic_order": "antiferromagnetic", "net_spin_moment_μB_per_formula_unit": 0.0, "largest_atomic_spin_moment_μB": 1.65}, "measured": ["Measured at an unlisted temperature: a = 5.468 Å (Wyckoff, Crystal Structures, volume 1, 1963; COD 9009049). The relaxed volume is 0.9% smaller."], "notes_on_the_results": {"notes": ["Relaxed UO₂: space group Fm-3m, 3 atoms in the primitive cell, 13.50 Å³ per atom, 11.07 g/cm³", "Neighbours: U has 8 O at 2.36 Å [UO₈ cube]. O has 4 U at 2.36 Å. The shortest U–U distance is 3.85 Å.", "Formation energy: −3.692 eV per atom, from α-U (space group Cmcm) and O₂ molecules.", "Cohesive energy: 7.59 eV per atom, from free atoms. The elements' own are U 6.01, O 2.85. U's measured enthalpy of sublimation is 5.5 eV (the OECD NEA's Chemical Thermodynamics). The method's error in an element's own can carry over to a compound's. The calculated values leave out spin–orbit coupling, which raises the cohesive energy of this crystal by 0.01 eV per atom, to 7.60. That estimate combines the change in its formation energy with those in the elements' own cohesive energies.", "Magnetism: antiferromagnetic, with no net moment. Spins are opposed in half of the U–U pairs at 3.85 Å and in all at 5.45 Å. The spins form alternating (111) layers, 3.1 Å apart. The moments within atomic spheres, whose radii are about 0.4 of each atom's shortest bond and so grow with it, are U ±1.65, O ±0.03 μB.", "This is the lowest state found from 22 collinear starts. On one structure close to the final one, rougher runs with fewer k-points give the states these energies in meV per U, by the share of U–U pairs that are opposed: this order (none at 3.76 Å, half at 3.86 Å and all at 5.45 Å), −12.6; none at 3.76 Å, half at 3.86 Å and 2/3 at 5.45 Å, −6.6; all at 3.76 Å, half at 3.86 Å and none at 5.45 Å, −3.4; parallel, 0. With each relaxed and with the full k-points, this state lies 10.2 meV per U below parallel spins. The list leaves out further states, from +14.7 up.", "The starting symmetry leaves electrons in a partly filled degenerate level, so strains that split it were tried too, and led to this state.", "Parallel spins gain 234 meV per U on leaving the crystal's symmetry, under which the electrons share a degenerate level's orbitals equally. That comes from filling some of those orbitals rather than others, together with the distortion, and mostly from the filling if the atoms hardly move. The comparison of the orders allows for it.", "Spin–orbit coupling, which is left out here, splits an f shell's levels by itself, so the real crystal may have no such gain and no such distortion.", "That distortion strains the crystal by up to 2.4% and shifts atoms by up to 0.02 Å, which is averaged out in the structure above. Before that averaging, U has 8 O (4 at 2.31 and 4 at 2.41 Å).", "Band gap (r²SCAN+rVV10): 0.39 eV, indirect. The least direct gap is 0.44 eV. That is in the zone of the magnetic cell, which is twice as large as the crystal's primitive cell and folds its bands. But r²SCAN puts the filled 5f levels of uranium too high and the empty ones too low, so the real gap may be much wider, as it was by 1.5 to 2 eV in our tests of three dioxides.", "Band gap in r²SCAN+rVV10, with spin–orbit coupling: 0.28 eV, against 0.39 eV without it. That change is small, as is the mean one in the direct gaps, so these bands are taken not to be inverted by it.", "Spin moments in μB with the coupling (and without it, on the same k-mesh), given without their signs, and started from the ground state's own along c: U 1.52 (1.65). Orbital moments aren't counted.", "In r²SCAN+rVV10 the coupling lowers the formation energy by 0.008 eV per atom, to −3.700."], "on_the_method": {"caveats": ["The least direct gap is 0.44 eV. That is in the zone of the magnetic cell, which is twice as large as the crystal's primitive cell and folds its bands. But r²SCAN puts the filled 5f levels of uranium too high and the empty ones too low, so the real gap may be much wider, as it was by 1.5 to 2 eV in our tests of three dioxides."]}}, "run_times": {"this_calculation": ["r²SCAN+rVV10 single point, 28 runs: from 2 s (3 atoms, 432 k-points, light settings) to 81 s (12 atoms, 80 k-points, spin-polarised, light settings) on 4 vCPUs (AMD EPYC), summing to 7.0 min.", "r²SCAN+rVV10 single point, 5 runs (spin-polarised): from 15 s (12 atoms, 128 k-points, light settings) to 2.5 min (6 atoms, 512 k-points) on 16 vCPUs, summing to 4.4 min.", "r²SCAN+rVV10 relaxation, 2 runs (3 atoms, spin-polarised, 6 steps): 20 s (1,024 k-points) and 48 s (10×10×10 k-mesh) on 4 vCPUs (AMD EPYC).", "r²SCAN+rVV10 relaxation, 10 runs (spin-polarised): from 12 s (3 atoms, 17×17×17 k-mesh, 4 steps) to 3.1 min (12 atoms, 120 k-points, 10 steps) on 16 vCPUs (AMD EPYC), summing to 12 min.", "r²SCAN+rVV10 relaxation, with its SCF unconverged, 2 runs (spin-polarised): 32 s (6 atoms, 256 k-points) and 55 s (12 atoms, 120 k-points) on 16 vCPUs (AMD EPYC).", "r²SCAN+rVV10 single point with band energies, 3 runs (6 atoms, 500 k-points, spin-polarised): from 17 s (bands at 39 k-points) to 26 s (bands at 393 k-points) on 16 vCPUs, summing to 63 s.", "r²SCAN+rVV10+SOC single point with band energies, 2 runs (6 atoms, 160 k-points): 91 s (with a search for the band edges over many further k-points) and 1.7 min (bands at 14 k-points) on 16 vCPUs.", "Together these used 6.5 vCPU-hours."]}}